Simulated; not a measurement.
{"series": "one dangling bond's passivants (at H106, a dangling bond on Si, backed by two Si and one Ge (a centre of the Pb family)) in a stack of SiO₂ on strained Si₀.₇₅Ge₀.₂₅(001), by the passivant", "what_changes": "the passivant", "about": "These values are gathered from the members' own records, and the series may have further members that aren't given here. A pair of members is compared in the methods that have both. The methods disagree on it if two put it in opposite orders, each by more than any stated margin, and it's otherwise too close to tell if one is within that margin. Signs are counted likewise. A percentage is null where the mean size is within the margin. Agreement between methods doesn't show that they're right.", "quantities": [{"quantity": "the energy that passivation takes up, in eV, with atoms exchanged with their elements and the Fermi level at mid-gap in Si₀.₇₅Ge₀.₂₅", "methods_and_checks": ["Plane-wave PAW DFT, with waves that fade out about a cutoff of 510 eV and end at 561, the one k-point (¼, ¼, ¼) and 0.01 eV of Gaussian smearing. The meta-GGA r²SCAN and the screened hybrid HSE06 each relaxed all the atoms, at a fixed lattice. The learned potential PET-MAD proposed the forms. Each defect is in its lowest held charge, and a group such as OH is whole unless a note says otherwise. A layer's band edges are calculated apart, in the same functional on a k-mesh, and lined up by the potential at its inner atoms. They are the bulk material's, and lack a thin layer's confinement, though a monolayer's are those of the lone sheet. A crystal's have r²SCAN's shift from spin–orbit coupling, which nothing else has, and a glass's lie in the tails of its bands. Against 10 measured activation energies of H₂'s reaction with dangling bonds and of the H's loss, with zero-point terms, HSE06 was 0.35 eV off on average (16% of their size). That missed our marks, but beat predicting no change between like cases. The others' mean misses were: HISS 0.36 eV (17%), r²SCAN 0.39 eV (18%). At the Si and Ge of a channel, its barriers counted from H₂ in the gas were on average 0.33 eV too low (21%), and its energies to free an H atom 0.48 eV too high (18%). Some of the measured barriers count from H₂ dissolved in the oxide, which could move that first error by 0.1 eV (6%) either way. Those are all in Si, SiGe, SiC or SiO₂, and no other material's, passivant's or step's energy was checked. r²SCAN's anharmonic X–H stretches were on average 2.6% from 12 measured ones, some of them on free surfaces. That failed our check, as it did no better between like cases than predicting no change. Against 10 measured levels of dangling bonds at Si and SiC under SiO₂, HSE06 was 0.58 eV off on average (28% of the gap). That failed our check, as it did no better between like cases than predicting no change. On Si its +1/0 levels were on average 0.31 eV too low (28%), and its 0/−1 levels 0.13 eV too high (12%). On SiC those of a C adatom over a second-layer C, which may not be the measured centre, were 2.01 eV too high (62%). Against 46 measured levels of main-group defects in bulk crystals, placed in the middle of such stacks' channels, HSE06 gave a value for 43, and was 0.13 eV off on average (7% of the gap). That missed our marks, but beat predicting no change between like cases. Against 24 measured levels of transition metals placed likewise, HSE06 was 0.18 eV off on average (13% of the gap). That passed our check. Against 9 measured levels in insulators, which are less surely assigned, HSE06 gave a value for 7, and was 0.54 eV off on average (8% of the insulator's calculated gap), mostly too low. That missed our marks, but beat predicting no change between like cases. Against 36 measured valence offsets at insulators, HSE06 was 0.73 eV off on average (36% of their size), mostly too low. That missed our marks, but beat predicting no change between like cases. HSE06's isotropic hyperfine couplings were a median of 22% from 9 measured ones. That missed our marks, but beat predicting no change between like cases. On SiO₂ on strained Si₀.₇₅Ge₀.₂₅(001): The disorder of so small a cell leaves a built-in field of about 0.5 V/nm in the film, in HSE06, which shifts its levels with depth. The alloy's order has two planes of pure Si and two of half Ge in turn, which a trend with depth will follow. The three planes beside interface 2 have no Ge."], "members": [{"member": "Al in place of the Si", "HSE06": -0.07, "HISS": -0.13, "r²SCAN": 0.03}, {"member": "As in place of the Si", "HSE06": -1.51, "HISS": -1.57, "r²SCAN": -1.46}, {"member": "B in place of the Si", "HSE06": 0.05, "HISS": 0.12, "r²SCAN": 0.03}, {"member": "Br", "note": "The stack was built round an H atom at this site, so a larger passivant may have less room than one that was there as the insulator grew.", "HSE06": -1.99, "HISS": -2.14, "r²SCAN": -2.17}, {"member": "CH₃", "note": "The stack was built round an H atom at this site, so a larger passivant may have less room than one that was there as the insulator grew.", "HSE06": -1.82, "HISS": -1.98, "r²SCAN": -1.83}, {"member": "Cl", "note": "The stack was built round an H atom at this site, so a larger passivant may have less room than one that was there as the insulator grew.", "HSE06": -2.51, "HISS": -2.66, "r²SCAN": -2.67}, {"member": "F", "note": "The stack was built round an H atom at this site, so a larger passivant may have less room than one that was there as the insulator grew.", "HSE06": -4.84, "HISS": -5.09, "r²SCAN": -4.9}, {"member": "H", "HSE06": -1.17, "HISS": -1.24, "r²SCAN": -1.11}, {"member": "N in place of the Si", "HSE06": -1.54, "HISS": -1.51, "r²SCAN": -1.64}, {"member": "NH₂", "note": "The stack was built round an H atom at this site, so a larger passivant may have less room than one that was there as the insulator grew.", "HSE06": -2.22, "HISS": -2.45, "r²SCAN": -2.24}, {"member": "O", "note": "The stack was built round an H atom at this site, so a larger passivant may have less room than one that was there as the insulator grew. In HSE06 the passivant isn't only a cap, as it also bonds to other atoms: in charge +1, 0 and −1, Si97. Such a charge's energies aren't those of one bond. With the passivant: In HSE06 these atoms have left their sites in the clean stack, by up to 2.0 Å: in charge +1 and 0, O107 and O108; in charge −1, O107. The energies and levels of such a charge include that rearrangement. With the passivant: In HSE06's charge 0 and −1 the defect's rebonding has left Si102 short of a bond, about 6 Å away and 1.0 Å into the Si₀.₇₅Ge₀.₂₅ from interface 1, strained Si₀.₇₅Ge₀.₂₅(001) under SiO₂. In charge 0 an unpaired electron is centred there. A carrier on such an atom counts as staying at the defect, but the place given and the model of the images don't follow it there. ", "HSE06": -4.7, "HISS": -5.02, "r²SCAN": -4.91}, {"member": "OH", "note": "The stack was built round an H atom at this site, so a larger passivant may have less room than one that was there as the insulator grew. With the passivant: In HSE06 these atoms have left their sites in the clean stack, by up to 2.7 Å: in charge 0, O107. The energies and levels of such a charge include that rearrangement. ", "HSE06": -4.52, "HISS": -4.82, "r²SCAN": -4.55}, {"member": "P in place of the Si", "HSE06": -1.59, "HISS": -1.61, "r²SCAN": -1.53}, {"member": "S", "note": "At mid-gap HSE06 has the charge 0 when bare, and −1 with the passivant. The stack was built round an H atom at this site, so a larger passivant may have less room than one that was there as the insulator grew. In HSE06 the passivant isn't only a cap, as it also bonds to other atoms: in charge +1, Si105. Such a charge's energies aren't those of one bond. With the passivant: In HSE06's charge +1 every held start rebonded, so that the defect left the site at which it was made, or spread into the glass. A level to a charge that stayed includes that rearrangement, which needn't be undone when the carrier returns.", "HSE06": -0.71, "HISS": -0.74, "r²SCAN": -0.96}, {"member": "SH", "note": "The stack was built round an H atom at this site, so a larger passivant may have less room than one that was there as the insulator grew.", "HSE06": -1.52, "HISS": -1.7, "r²SCAN": -1.57}, {"member": "Sb in place of the Si", "HSE06": -0.94, "HISS": -1.0, "r²SCAN": -0.91}], "agreement": {"margin": 0.05, "all methods": {"on_each_member's_sign": {"agree": 14, "disagree": 0, "too_close_to_tell": 2}, "on_each_pair's_order": {"agree": 111, "disagree": 4, "too_close_to_tell": 5}}, "HISS against HSE06": {"on_each_member's_sign": {"agree": 15, "disagree": 0, "too_close_to_tell": 1}, "on_each_pair's_order": {"agree": 114, "disagree": 1, "too_close_to_tell": 5}, "mean_difference": -0.121, "mean_absolute_difference_as_percent_of_the_mean_size": 6.8, "mean_absolute_difference_in_changes_between_members_as_percent_of_their_mean_size": 8.1}, "r²SCAN against HSE06": {"on_each_member's_sign": {"agree": 14, "disagree": 0, "too_close_to_tell": 2}, "on_each_pair's_order": {"agree": 112, "disagree": 0, "too_close_to_tell": 8}, "mean_difference": -0.0494, "mean_absolute_difference_as_percent_of_the_mean_size": 4.4, "mean_absolute_difference_in_changes_between_members_as_percent_of_their_mean_size": 7.3}}}, {"quantity": "the level 0/−1 with the passivant, in eV over the valence edge of Si₀.₇₅Ge₀.₂₅", "methods_and_checks": ["Plane-wave PAW DFT, with waves that fade out about a cutoff of 510 eV and end at 561, the one k-point (¼, ¼, ¼) and 0.01 eV of Gaussian smearing. The meta-GGA r²SCAN and the screened hybrid HSE06 each relaxed all the atoms, at a fixed lattice. The learned potential PET-MAD proposed the forms. Each defect is in its lowest held charge, and a group such as OH is whole unless a note says otherwise. A layer's band edges are calculated apart, in the same functional on a k-mesh, and lined up by the potential at its inner atoms. They are the bulk material's, and lack a thin layer's confinement, though a monolayer's are those of the lone sheet. A crystal's have r²SCAN's shift from spin–orbit coupling, which nothing else has, and a glass's lie in the tails of its bands. Against 10 measured activation energies of H₂'s reaction with dangling bonds and of the H's loss, with zero-point terms, HSE06 was 0.35 eV off on average (16% of their size). That missed our marks, but beat predicting no change between like cases. The others' mean misses were: HISS 0.36 eV (17%), r²SCAN 0.39 eV (18%). At the Si and Ge of a channel, its barriers counted from H₂ in the gas were on average 0.33 eV too low (21%), and its energies to free an H atom 0.48 eV too high (18%). Some of the measured barriers count from H₂ dissolved in the oxide, which could move that first error by 0.1 eV (6%) either way. Those are all in Si, SiGe, SiC or SiO₂, and no other material's, passivant's or step's energy was checked. r²SCAN's anharmonic X–H stretches were on average 2.6% from 12 measured ones, some of them on free surfaces. That failed our check, as it did no better between like cases than predicting no change. Against 10 measured levels of dangling bonds at Si and SiC under SiO₂, HSE06 was 0.58 eV off on average (28% of the gap). That failed our check, as it did no better between like cases than predicting no change. On Si its +1/0 levels were on average 0.31 eV too low (28%), and its 0/−1 levels 0.13 eV too high (12%). On SiC those of a C adatom over a second-layer C, which may not be the measured centre, were 2.01 eV too high (62%). Against 46 measured levels of main-group defects in bulk crystals, placed in the middle of such stacks' channels, HSE06 gave a value for 43, and was 0.13 eV off on average (7% of the gap). That missed our marks, but beat predicting no change between like cases. Against 24 measured levels of transition metals placed likewise, HSE06 was 0.18 eV off on average (13% of the gap). That passed our check. Against 9 measured levels in insulators, which are less surely assigned, HSE06 gave a value for 7, and was 0.54 eV off on average (8% of the insulator's calculated gap), mostly too low. That missed our marks, but beat predicting no change between like cases. Against 36 measured valence offsets at insulators, HSE06 was 0.73 eV off on average (36% of their size), mostly too low. That missed our marks, but beat predicting no change between like cases. HSE06's isotropic hyperfine couplings were a median of 22% from 9 measured ones. That missed our marks, but beat predicting no change between like cases. On SiO₂ on strained Si₀.₇₅Ge₀.₂₅(001): The disorder of so small a cell leaves a built-in field of about 0.5 V/nm in the film, in HSE06, which shifts its levels with depth. The alloy's order has two planes of pure Si and two of half Ge in turn, which a trend with depth will follow. The three planes beside interface 2 have no Ge."], "members": [{"member": "Al in place of the Si", "HSE06": 1.19, "HISS": 1.47, "TASK": 0.9, "r²SCAN": 0.85}, {"member": "B in place of the Si", "HSE06": 0.89, "HISS": 1.12, "TASK": 0.69, "r²SCAN": 0.6}, {"member": "O", "note": "The stack was built round an H atom at this site, so a larger passivant may have less room than one that was there as the insulator grew. In HSE06 the passivant isn't only a cap, as it also bonds to other atoms: in charge +1, 0 and −1, Si97. Such a charge's energies aren't those of one bond. With the passivant: In HSE06 these atoms have left their sites in the clean stack, by up to 2.0 Å: in charge +1 and 0, O107 and O108; in charge −1, O107. The energies and levels of such a charge include that rearrangement. With the passivant: In HSE06's charge 0 and −1 the defect's rebonding has left Si102 short of a bond, about 6 Å away and 1.0 Å into the Si₀.₇₅Ge₀.₂₅ from interface 1, strained Si₀.₇₅Ge₀.₂₅(001) under SiO₂. In charge 0 an unpaired electron is centred there. A carrier on such an atom counts as staying at the defect, but the place given and the model of the images don't follow it there. ", "HSE06": 0.88, "HISS": 1.24, "TASK": 0.75, "r²SCAN": 0.69}, {"member": "S", "note": "The stack was built round an H atom at this site, so a larger passivant may have less room than one that was there as the insulator grew. In HSE06 the passivant isn't only a cap, as it also bonds to other atoms: in charge +1, Si105. Such a charge's energies aren't those of one bond. With the passivant: In HSE06's charge +1 every held start rebonded, so that the defect left the site at which it was made, or spread into the glass. A level to a charge that stayed includes that rearrangement, which needn't be undone when the carrier returns.", "HSE06": 0.15, "HISS": 0.32, "TASK": -0.11, "r²SCAN": -0.07}], "agreement": {"margin": 0.05, "HISS against HSE06": {"on_each_member's_sign": {"agree": 4, "disagree": 0}, "on_each_pair's_order": {"agree": 5, "disagree": 0, "too_close_to_tell": 1}, "mean_difference": 0.26, "mean_absolute_difference_as_percent_of_the_mean_size": 33.4, "mean_absolute_difference_in_changes_between_members_as_percent_of_their_mean_size": 19.8}, "TASK against HSE06": {"on_each_member's_sign": {"agree": 3, "disagree": 1}, "on_each_pair's_order": {"agree": 5, "disagree": 0, "too_close_to_tell": 1}, "mean_difference": -0.22, "mean_absolute_difference_as_percent_of_the_mean_size": 28.3, "mean_absolute_difference_in_changes_between_members_as_percent_of_their_mean_size": 17.3}, "r²SCAN against HSE06": {"on_each_member's_sign": {"agree": 3, "disagree": 1}, "on_each_pair's_order": {"agree": 5, "disagree": 0, "too_close_to_tell": 1}, "mean_difference": -0.26, "mean_absolute_difference_as_percent_of_the_mean_size": 33.4, "mean_absolute_difference_in_changes_between_members_as_percent_of_their_mean_size": 16.6}}}, {"quantity": "the binding energy against the free atoms or radicals, in eV, with the Fermi level at mid-gap in Si₀.₇₅Ge₀.₂₅", "methods_and_checks": ["Plane-wave PAW DFT, with waves that fade out about a cutoff of 510 eV and end at 561, the one k-point (¼, ¼, ¼) and 0.01 eV of Gaussian smearing. The meta-GGA r²SCAN and the screened hybrid HSE06 each relaxed all the atoms, at a fixed lattice. The learned potential PET-MAD proposed the forms. Each defect is in its lowest held charge, and a group such as OH is whole unless a note says otherwise. A layer's band edges are calculated apart, in the same functional on a k-mesh, and lined up by the potential at its inner atoms. They are the bulk material's, and lack a thin layer's confinement, though a monolayer's are those of the lone sheet. A crystal's have r²SCAN's shift from spin–orbit coupling, which nothing else has, and a glass's lie in the tails of its bands. Against 10 measured activation energies of H₂'s reaction with dangling bonds and of the H's loss, with zero-point terms, HSE06 was 0.35 eV off on average (16% of their size). That missed our marks, but beat predicting no change between like cases. The others' mean misses were: HISS 0.36 eV (17%), r²SCAN 0.39 eV (18%). At the Si and Ge of a channel, its barriers counted from H₂ in the gas were on average 0.33 eV too low (21%), and its energies to free an H atom 0.48 eV too high (18%). Some of the measured barriers count from H₂ dissolved in the oxide, which could move that first error by 0.1 eV (6%) either way. Those are all in Si, SiGe, SiC or SiO₂, and no other material's, passivant's or step's energy was checked. r²SCAN's anharmonic X–H stretches were on average 2.6% from 12 measured ones, some of them on free surfaces. That failed our check, as it did no better between like cases than predicting no change. Against 10 measured levels of dangling bonds at Si and SiC under SiO₂, HSE06 was 0.58 eV off on average (28% of the gap). That failed our check, as it did no better between like cases than predicting no change. On Si its +1/0 levels were on average 0.31 eV too low (28%), and its 0/−1 levels 0.13 eV too high (12%). On SiC those of a C adatom over a second-layer C, which may not be the measured centre, were 2.01 eV too high (62%). Against 46 measured levels of main-group defects in bulk crystals, placed in the middle of such stacks' channels, HSE06 gave a value for 43, and was 0.13 eV off on average (7% of the gap). That missed our marks, but beat predicting no change between like cases. Against 24 measured levels of transition metals placed likewise, HSE06 was 0.18 eV off on average (13% of the gap). That passed our check. Against 9 measured levels in insulators, which are less surely assigned, HSE06 gave a value for 7, and was 0.54 eV off on average (8% of the insulator's calculated gap), mostly too low. That missed our marks, but beat predicting no change between like cases. Against 36 measured valence offsets at insulators, HSE06 was 0.73 eV off on average (36% of their size), mostly too low. That missed our marks, but beat predicting no change between like cases. HSE06's isotropic hyperfine couplings were a median of 22% from 9 measured ones. That missed our marks, but beat predicting no change between like cases. On SiO₂ on strained Si₀.₇₅Ge₀.₂₅(001): The disorder of so small a cell leaves a built-in field of about 0.5 V/nm in the film, in HSE06, which shifts its levels with depth. The alloy's order has two planes of pure Si and two of half Ge in turn, which a trend with depth will follow. The three planes beside interface 2 have no Ge."], "members": [{"member": "Br", "note": "The stack was built round an H atom at this site, so a larger passivant may have less room than one that was there as the insulator grew.", "HSE06": 3.12, "HISS": 3.2, "r²SCAN": 3.32}, {"member": "CH₃", "note": "The stack was built round an H atom at this site, so a larger passivant may have less room than one that was there as the insulator grew.", "HSE06": 2.93, "HISS": 2.98, "r²SCAN": 2.93}, {"member": "Cl", "note": "The stack was built round an H atom at this site, so a larger passivant may have less room than one that was there as the insulator grew.", "HSE06": 3.81, "HISS": 3.87, "r²SCAN": 3.97}, {"member": "F", "note": "The stack was built round an H atom at this site, so a larger passivant may have less room than one that was there as the insulator grew.", "HSE06": 5.62, "HISS": 5.74, "r²SCAN": 5.76}, {"member": "H", "HSE06": 3.43, "HISS": 3.51, "r²SCAN": 3.44}, {"member": "NH₂", "note": "The stack was built round an H atom at this site, so a larger passivant may have less room than one that was there as the insulator grew.", "HSE06": 3.7, "HISS": 3.8, "r²SCAN": 3.72}, {"member": "O", "note": "The stack was built round an H atom at this site, so a larger passivant may have less room than one that was there as the insulator grew. In HSE06 the passivant isn't only a cap, as it also bonds to other atoms: in charge +1, 0 and −1, Si97. Such a charge's energies aren't those of one bond. With the passivant: In HSE06 these atoms have left their sites in the clean stack, by up to 2.0 Å: in charge +1 and 0, O107 and O108; in charge −1, O107. The energies and levels of such a charge include that rearrangement. With the passivant: In HSE06's charge 0 and −1 the defect's rebonding has left Si102 short of a bond, about 6 Å away and 1.0 Å into the Si₀.₇₅Ge₀.₂₅ from interface 1, strained Si₀.₇₅Ge₀.₂₅(001) under SiO₂. In charge 0 an unpaired electron is centred there. A carrier on such an atom counts as staying at the defect, but the place given and the model of the images don't follow it there. ", "HSE06": 7.42, "HISS": 7.55, "r²SCAN": 7.73}, {"member": "OH", "note": "The stack was built round an H atom at this site, so a larger passivant may have less room than one that was there as the insulator grew. With the passivant: In HSE06 these atoms have left their sites in the clean stack, by up to 2.7 Å: in charge 0, O107. The energies and levels of such a charge include that rearrangement. ", "HSE06": 4.91, "HISS": 5.05, "r²SCAN": 5.0}, {"member": "S", "note": "At mid-gap HSE06 has the charge 0 when bare, and −1 with the passivant. The stack was built round an H atom at this site, so a larger passivant may have less room than one that was there as the insulator grew. In HSE06 the passivant isn't only a cap, as it also bonds to other atoms: in charge +1, Si105. Such a charge's energies aren't those of one bond. With the passivant: In HSE06's charge +1 every held start rebonded, so that the defect left the site at which it was made, or spread into the glass. A level to a charge that stayed includes that rearrangement, which needn't be undone when the carrier returns.", "HSE06": 3.56, "HISS": 3.43, "r²SCAN": 3.91}, {"member": "SH", "note": "The stack was built round an H atom at this site, so a larger passivant may have less room than one that was there as the insulator grew.", "HSE06": 2.87, "HISS": 2.93, "r²SCAN": 3.01}], "agreement": {"margin": 0.05, "all methods": {"on_each_member's_sign": {"agree": 10, "disagree": 0}, "on_each_pair's_order": {"agree": 42, "disagree": 3}}, "HISS against HSE06": {"on_each_member's_sign": {"agree": 10, "disagree": 0}, "on_each_pair's_order": {"agree": 43, "disagree": 1, "too_close_to_tell": 1}, "mean_difference": 0.069, "mean_absolute_difference_as_percent_of_the_mean_size": 2.3, "mean_absolute_difference_in_changes_between_members_as_percent_of_their_mean_size": 4.9}, "r²SCAN against HSE06": {"on_each_member's_sign": {"agree": 10, "disagree": 0}, "on_each_pair's_order": {"agree": 43, "disagree": 2}, "mean_difference": 0.142, "mean_absolute_difference_as_percent_of_the_mean_size": 3.4, "mean_absolute_difference_in_changes_between_members_as_percent_of_their_mean_size": 9.1}}}, {"quantity": "the level +1/0 with the passivant, in eV over the valence edge of Si₀.₇₅Ge₀.₂₅", "methods_and_checks": ["Plane-wave PAW DFT, with waves that fade out about a cutoff of 510 eV and end at 561, the one k-point (¼, ¼, ¼) and 0.01 eV of Gaussian smearing. The meta-GGA r²SCAN and the screened hybrid HSE06 each relaxed all the atoms, at a fixed lattice. The learned potential PET-MAD proposed the forms. Each defect is in its lowest held charge, and a group such as OH is whole unless a note says otherwise. A layer's band edges are calculated apart, in the same functional on a k-mesh, and lined up by the potential at its inner atoms. They are the bulk material's, and lack a thin layer's confinement, though a monolayer's are those of the lone sheet. A crystal's have r²SCAN's shift from spin–orbit coupling, which nothing else has, and a glass's lie in the tails of its bands. Against 10 measured activation energies of H₂'s reaction with dangling bonds and of the H's loss, with zero-point terms, HSE06 was 0.35 eV off on average (16% of their size). That missed our marks, but beat predicting no change between like cases. The others' mean misses were: HISS 0.36 eV (17%), r²SCAN 0.39 eV (18%). At the Si and Ge of a channel, its barriers counted from H₂ in the gas were on average 0.33 eV too low (21%), and its energies to free an H atom 0.48 eV too high (18%). Some of the measured barriers count from H₂ dissolved in the oxide, which could move that first error by 0.1 eV (6%) either way. Those are all in Si, SiGe, SiC or SiO₂, and no other material's, passivant's or step's energy was checked. r²SCAN's anharmonic X–H stretches were on average 2.6% from 12 measured ones, some of them on free surfaces. That failed our check, as it did no better between like cases than predicting no change. Against 10 measured levels of dangling bonds at Si and SiC under SiO₂, HSE06 was 0.58 eV off on average (28% of the gap). That failed our check, as it did no better between like cases than predicting no change. On Si its +1/0 levels were on average 0.31 eV too low (28%), and its 0/−1 levels 0.13 eV too high (12%). On SiC those of a C adatom over a second-layer C, which may not be the measured centre, were 2.01 eV too high (62%). Against 46 measured levels of main-group defects in bulk crystals, placed in the middle of such stacks' channels, HSE06 gave a value for 43, and was 0.13 eV off on average (7% of the gap). That missed our marks, but beat predicting no change between like cases. Against 24 measured levels of transition metals placed likewise, HSE06 was 0.18 eV off on average (13% of the gap). That passed our check. Against 9 measured levels in insulators, which are less surely assigned, HSE06 gave a value for 7, and was 0.54 eV off on average (8% of the insulator's calculated gap), mostly too low. That missed our marks, but beat predicting no change between like cases. Against 36 measured valence offsets at insulators, HSE06 was 0.73 eV off on average (36% of their size), mostly too low. That missed our marks, but beat predicting no change between like cases. HSE06's isotropic hyperfine couplings were a median of 22% from 9 measured ones. That missed our marks, but beat predicting no change between like cases. On SiO₂ on strained Si₀.₇₅Ge₀.₂₅(001): The disorder of so small a cell leaves a built-in field of about 0.5 V/nm in the film, in HSE06, which shifts its levels with depth. The alloy's order has two planes of pure Si and two of half Ge in turn, which a trend with depth will follow. The three planes beside interface 2 have no Ge."], "members": [{"member": "O", "note": "The stack was built round an H atom at this site, so a larger passivant may have less room than one that was there as the insulator grew. In HSE06 the passivant isn't only a cap, as it also bonds to other atoms: in charge +1, 0 and −1, Si97. Such a charge's energies aren't those of one bond. With the passivant: In HSE06 these atoms have left their sites in the clean stack, by up to 2.0 Å: in charge +1 and 0, O107 and O108; in charge −1, O107. The energies and levels of such a charge include that rearrangement. With the passivant: In HSE06's charge 0 and −1 the defect's rebonding has left Si102 short of a bond, about 6 Å away and 1.0 Å into the Si₀.₇₅Ge₀.₂₅ from interface 1, strained Si₀.₇₅Ge₀.₂₅(001) under SiO₂. In charge 0 an unpaired electron is centred there. A carrier on such an atom counts as staying at the defect, but the place given and the model of the images don't follow it there. ", "HSE06": 0.12, "HISS": 0.16, "TASK": -0.28, "r²SCAN": -0.18}, {"member": "S", "note": "The stack was built round an H atom at this site, so a larger passivant may have less room than one that was there as the insulator grew. In HSE06 the passivant isn't only a cap, as it also bonds to other atoms: in charge +1, Si105. Such a charge's energies aren't those of one bond. With the passivant: In HSE06's charge +1 every held start rebonded, so that the defect left the site at which it was made, or spread into the glass. A level to a charge that stayed includes that rearrangement, which needn't be undone when the carrier returns.", "HSE06": 0.15, "HISS": 0.25, "TASK": -0.31, "r²SCAN": -0.17}], "agreement": {"margin": 0.05, "HISS against HSE06": {"on_each_member's_sign": {"agree": 2, "disagree": 0}, "on_each_pair's_order": {"agree": 0, "disagree": 0, "too_close_to_tell": 1}, "mean_difference": 0.07, "mean_absolute_difference_as_percent_of_the_mean_size": 51.9, "mean_absolute_difference_in_changes_between_members_as_percent_of_their_mean_size": null}, "TASK against HSE06": {"on_each_member's_sign": {"agree": 0, "disagree": 2}, "on_each_pair's_order": {"agree": 0, "disagree": 0, "too_close_to_tell": 1}, "mean_difference": -0.43, "mean_absolute_difference_as_percent_of_the_mean_size": 318.5, "mean_absolute_difference_in_changes_between_members_as_percent_of_their_mean_size": null}, "r²SCAN against HSE06": {"on_each_member's_sign": {"agree": 0, "disagree": 2}, "on_each_pair's_order": {"agree": 0, "disagree": 0, "too_close_to_tell": 1}, "mean_difference": -0.31, "mean_absolute_difference_as_percent_of_the_mean_size": 229.6, "mean_absolute_difference_in_changes_between_members_as_percent_of_their_mean_size": null}}}]}